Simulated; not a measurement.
{"formula": "Y2SnF8", "space_group": "C2/m", "property": "elastic stiffness", "method": {"name": "r²SCAN, from the stresses under strains of about 1% with the atoms relaxed, at 0 K", "program": "dft", "known_error": "In our tests of r²SCAN on semiconductors and insulators without moments, the bulk modulus was typically 6% from the measured one (167 crystals), and the shear modulus 4%, mostly too high (57)."}, "notes": ["The constants are the independent ones, in Voigt's notation, with x along a and y in the plane of a and b.", "The values leave out spin–orbit coupling.", "The remaining notes are on the crystal's structure and ground state.", "The gap of a halide in r²SCAN is typically 25 to 35% too narrow, by our tests."], "caution": "Some of these results are doubtful; see the notes after them.", "structure": {"cell": {"a": 6.895, "b": 10.223, "c": 4.235, "beta": 102.14}, "sites": [["Y", "4g", 0, 0.3207, 0], ["Sn", "2c", 0, 0, 0.5], ["F", "4h", 0, 0.246, 0.5], ["F", "4i", 0.3792, 0, 0.7074], ["F", "8j", 0.191, 0.1364, 0.0766]], "relaxed_in": "r²SCAN", "starting_structure": "a calculated one from the Alexandria database"}, "values": {"bulk_modulus_GPa": null, "shear_modulus_GPa": null, "young_modulus_GPa": null, "poisson_ratio": null, "elastically_stable": false, "elastic_constants_GPa": {"C11": 188, "C12": 53.9, "C13": 47.6, "C22": 181, "C23": 64.2, "C33": 147, "C44": 11.4, "C55": 35.2, "C66": 3.0, "C15": -1.8, "C25": -5.2, "C35": -13.5, "C46": -7.8}, "density_g_per_cm3": 5.1}, "ground_state": {"method": "r²SCAN", "program": "dft", "energy_above_hull_meV_per_atom": 66, "magnetic_order": "none"}, "notes_on_the_results": {"notes": ["The crystal is mechanically unstable, and has no moduli: a strain in the proportions ε₄ = 0.6, ε₆ = 1 lowers its energy. That strain's stiffness is so near zero that a small error could reverse this."]}, "run_times": {"this_property": ["r²SCAN relaxation in a fixed cell for the elastic constants, 9 runs (11 atoms, 144 k-points): from 4 s (4 steps) to 18 s (5 steps) on 16 vCPUs, summing to 1.8 min."]}}